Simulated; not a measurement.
{"formula": "ErPt2Sn", "space_group": "P6_3/mmc", "property": "plasma frequency and Fermi velocity", "method": {"name": "r²SCAN", "program": "Our DFT code and BoltzTraP2 26.3.1", "known_error": "In our tests on 28 metals, its plasma frequencies missed the measured ones by 13% in the median and were mostly too high, most of all in the magnets Fe and FeSn, at 1.7 and 2.6 times the measured."}, "notes": ["BoltzTraP2 interpolated the bands from 264 irreducible k-points. The sums over the Fermi surface are at 300 K, without spin–orbit coupling. The plasma frequency is Drude's, unscreened. All electrons are taken to have one mean free path λ, which isn't calculated. Correlations that make electrons heavier are left out.", "The remaining notes are on the crystal's structure and ground state.", "Er is calculated as trivalent, with its 4f electrons held in the core, so their moment and levels are left out. Its PAW file is pslibrary's, regenerated with an added f projector that was set by agreement with VASP.", "The ground state's values with spin–orbit coupling are our DFT code's without it, plus the changes that VASP finds in r²SCAN, since our DFT code can't add it with our PAW files that hold 4f electrons in the core."], "values": {"plasma_frequency_eV": 4.85, "rms_fermi_velocity_1e5_m_per_s": 6.55, "resistivity_times_mean_free_path_1e-16_ohm_m2": 14.6, "lowest_plasma_frequency_eV": 3.32, "highest_plasma_frequency_eV": 5.45, "resistivity_times_mean_free_path_along_best_axis_1e-16_ohm_m2": 12.1, "resistivity_times_mean_free_path_along_worst_axis_1e-16_ohm_m2": 25.4}, "structure": {"cell": {"a": 4.506, "c": 9.004}, "sites": [["Er", "2c", "1/3", "2/3", 0.25], ["Pt", "4f", "1/3", "2/3", 0.5893], ["Sn", "2a", 0, 0, 0]], "relaxed_in": "r²SCAN", "starting_structure": "a measured one from the Crystallography Open Database"}, "ground_state": {"method": "r²SCAN", "program": "our DFT code", "energy_above_hull_meV_per_atom": 0, "magnetic_order_without_4f_moments": "none"}, "notes_on_the_results": {"notes": ["The plasma frequency is 5.45 eV in the ab plane and 3.32 along c, with a root mean square of 4.85. On their own k-mesh, these sums have 0.41 states per eV and atom at the Fermi level.", "The resistivity times λ is 12.1 × 10⁻¹⁶ Ω m² in the ab plane and 25.4 along c, with a harmonic mean of 14.6."]}, "run_times": {"this_property": ["Our DFT code, r²SCAN single point with band energies, 2 runs (8 atoms, 405 k-points): 15 s (bands at 42 k-points) and 21 s (bands at 135 k-points) on 4 vCPUs (AMD EPYC).", "Our DFT code, r²SCAN single point with band energies, 3 runs (8 atoms, 405 k-points): from 9 s (bands at 264 k-points) to 13 s (bands at 320 k-points) on 16 vCPUs (AMD EPYC), summing to 33 s.", "BoltzTraP2, band interpolation and Boltzmann transport, 3 runs (8 atoms, 5 bands): from 6 s (42 irreducible k-points) to 10 s (264 irreducible k-points) on 4 vCPUs (AMD EPYC), summing to 22 s.", "Together these used 13 vCPU-minutes."]}}